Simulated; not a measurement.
{"formula": "SrCaMnS3", "space_group": "Cmcm", "property": "dielectric response", "method": {"name": "r²SCAN finite displacements for the vibrations and the Born charges, by forces and Berry phases, and HSE06 perturbation theory for the electronic permittivity, at 0 K, in its magnetic order and averaged over that order's domains", "program": "dft", "known_error": "In our tests of this method on magnetic insulators in which HSE06 gave a value, most of them with a U, the electronic permittivity was typically 5% from the measured one (12 crystals, whose mean errors reached 10%), and the static one typically 7% (15, many measured at room temperature, whose mean errors reached 21%)."}, "notes": ["The indices and the reflectance, at normal incidence, hold well below the gap and above the vibrations, and the polarisability is by Clausius and Mossotti's relation. A single permittivity is a mean over directions, and the single index and the reflectance follow from the mean electronic permittivity. The principal indices are listed lowest first, and the birefringence is their spread.", "Tensors have x along a and y in the plane of a and b, and a Born tensor is that of the atom at its site's listed position, with a row for each direction of the field. An element's sites are numbered in the structure's order.", "The listed frequencies are harmonic, at Γ and transverse, with each degenerate set given once. Stability away from Γ wasn't calculated.", "The remaining notes are on the crystal's structure and ground state.", "r²SCAN can choose the wrong magnetic order, or give one to a crystal that really has none."], "caution": "Some of these results are doubtful; see the notes after them.", "values": {"static_permittivity": 10.6, "electronic_permittivity": 4.61, "ionic_permittivity": 5.97, "refractive_index": 2.15, "principal_refractive_indices": [2.094, 2.153, 2.192], "birefringence": 0.098, "reflectance_below_the_gap": 0.133, "electronic_polarisability_Å3_per_formula_unit": 18.6, "static_permittivity_tensor": [[10.4, 0, 0], [0, 9.17, 0], [0, 0, 12.1]], "electronic_permittivity_tensor": [[4.8, 0, 0], [0, 4.38, 0], [0, 0, 4.64]], "born_charges_e": [{"site": "Sr", "mean": 2.64, "tensor": [[2.67, 0, 0], [0, 3.06, 0], [0, 0, 2.17]]}, {"site": "Ca", "mean": 2.17, "tensor": [[2.4, 0, 0], [0, 1.54, 0.33], [0, 0.55, 2.58]]}, {"site": "Mn", "mean": 1.45, "tensor": [[1.66, 0, 0], [0, 1.17, 0], [0, 0, 1.52]]}, {"site": "S1", "mean": -2.11, "tensor": [[-2.66, 0, 0], [0, -1.92, 0], [0, 0, -1.74]]}, {"site": "S2", "mean": -2.08, "tensor": [[-2.04, 0, 0], [0, -1.93, 0.06], [0, 0.09, -2.26]]}], "infrared_active_frequencies_cm-1": [54, 114, 123, 141, 146, 147, 171, 198, 219, 224, 231, 253, 277, 282, 312, 330], "permittivity_that_each_adds": [0.88, 0.45, 0.34, 0.14, 0.04, 0.93, 0.05, 0.06, 0.01, 1.05, 1.14, 0.09, 0.3, 0.34, 0.09, 0.07], "other_optical_frequencies_cm-1": [56, 69, 73, 112, 121, 125, 150, 179, 187, 187, 221, 238, 238, 258, 281, 314, 329], "highest_polar_longitudinal_frequency_cm-1": 349}, "structure": {"cell": {"a": 4.019, "b": 13.203, "c": 10.769}, "sites": [["Sr", "4c", 0, 0.245, 0.25], ["Ca", "4a", 0, 0, 0], ["Mn", "4c", 0, 0.5234, 0.25], ["S", "4c", 0, 0.9209, 0.25], ["S", "8f", 0, 0.3647, 0.58]], "relaxed_in": "r²SCAN", "starting_structure": "a calculated one from the Open Quantum Materials Database"}, "ground_state": {"method": "r²SCAN", "program": "dft", "energy_above_hull_meV_per_atom": 68, "magnetic_order": "antiferromagnetic"}, "notes_on_the_results": {"notes": ["Those differ slightly, which adds to the error of any difference between the runs, and can by itself fail a check.", "Perturbation theory here doesn't take r²SCAN with spin, so the electronic permittivity is HSE06's, on the same structure. The field's k-mesh was a little too coarse. So HSE06's response is corrected by half of the change that PBEsol+U shows from that mesh to a converged one, since HSE06's electronic permittivity changed by about that share in our tests. Uncorrected, the mean electronic permittivity is 4.54.", "Of the 5.97 that the ions add to the mean permittivity, 1.14 comes from the vibration at 231 cm⁻¹ (kinetic energy 63% Ca and 36% S), 1.05 from that at 224 cm⁻¹ (53% Ca and 45% S) and 0.93 from that at 147 cm⁻¹ (63% Sr, 20% S and 16% Ca). The lowest vibration that adds 0.1 or more is at 54 cm⁻¹ (48% Sr, 22% S, 17% Ca and 14% Mn), and adds 0.88. The polar vibrations' mean frequency, weighted by what each adds and taken over inverse squares, is 113 cm⁻¹.", "The lowest optical vibration's kinetic energy is 48% Sr, 22% S, 17% Ca and 14% Mn, and the highest one's 63% S and 28% Mn.", "The structure's symmetry forbids piezoelectricity.", "For comparison, the crystal was relaxed again and calculated wholly in PBEsol, with a U of 3.9 eV on Mn. Its volume there is 2.4% smaller. Its gap on the k-mesh is then 2.24 eV. That gives a mean electronic permittivity of 5.31 and a static one of 11.8, with the lowest vibration at 48 cm⁻¹. That relaxation, and any run in PBEsol with phonons or Berry phases, count in this record's times, but not in its values.", "The remaining notes are on the crystal's structure and ground state.", "Without a U, the gap in r²SCAN of a compound with moments on an open d shell can be several times too narrow."]}, "run_times": {"this_property": ["r²SCAN finite-difference Γ-point phonons with their ground state (24 atoms, 36 k-points, spin-polarised): 4.2 min on 16 vCPUs (AMD EPYC).", "r²SCAN single point with Berry-phase polarisation, 22 runs (24 atoms, 60 k-points, spin-polarised): 17 s to 1.9 min each on 16 vCPUs, summing to 15 min.", "HSE06 single point (24 atoms, 8 k-points, spin-polarised): 31 s on 16 vCPUs (AMD EPYC).", "HSE06 DFPT permittivity and Born charges with their ground state (24 atoms, 8 k-points, spin-polarised): 20 min on 32 vCPUs (AMD EPYC).", "PBEsol+U single point (24 atoms, 20 k-points, spin-polarised): 10 s on 4 vCPUs (AMD EPYC).", "PBEsol+U single point, 2 runs (24 atoms, spin-polarised): 10 s (90 k-points) and 15 s (72 k-points) on 16 vCPUs.", "PBEsol+U single point with band energies, 6 runs (24 atoms, spin-polarised): from 13 s (90 k-points, bands at 11 k-points) to 31 s (72 k-points, bands at 76 k-points) on 16 vCPUs, summing to 2.2 min.", "PBEsol+U DFPT permittivity and Born charges with their ground state (24 atoms, 8 k-points, spin-polarised): 83 s on 16 vCPUs (AMD EPYC).", "PBEsol+U DFPT permittivity and Born charges with their ground state (24 atoms, 36 k-points, further k-points of its own for the field's response, spin-polarised): 4.5 min on 16 vCPUs (Intel Xeon).", "PBEsol+U relaxation (24 atoms, 20 k-points, spin-polarised, 6 steps): 9 s on 16 vCPUs (AMD EPYC).", "PBEsol+U DFPT Γ-point phonons, permittivity and Born charges with their ground state (24 atoms, 36 k-points, further k-points of its own for the field's response, spin-polarised): 2.0 min on 16 vCPUs (AMD EPYC).", "Together these used 19 vCPU-hours."]}}